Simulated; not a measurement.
{"formula": "YMnFeO5", "space_group": "Pbam", "property": "a calculation that gave no result", "of": {"calculation": "magnetocrystalline anisotropy", "settings": {"functional": "r2SCAN", "self-consistent": false}}, "method": {"name": "magnetocrystalline anisotropy, for the crystal as relaxed in r²SCAN+U (U = 1.7 eV on Mn and 2.5 eV on Fe)", "program": "dft"}, "notes": ["The remaining notes are on the crystal's structure and ground state.", "In our tests on oxides, the gap in r²SCAN with a U missed measured ones by 0.5 eV on average, and was about as often too wide as too narrow.", "r²SCAN+U can choose the wrong magnetic order, or give one to a crystal that really has none."], "structure": {"cell": {"a": 7.28, "b": 8.53, "c": 5.704}, "sites": [["Y", "4g", 0.1333, 0.3312, 0], ["Mn", "4e", 0, 0, 0.2502], ["Fe", "4h", 0.1092, 0.6465, 0.5], ["O", "4f", 0, 0.5, 0.2656], ["O", "4g", 0.1602, 0.0575, 0], ["O", "4h", 0.1495, 0.0686, 0.5], ["O", "8i", 0.1049, 0.7977, 0.2409]], "relaxed_in": "r²SCAN+U (U = 1.7 eV on Mn and 2.5 eV on Fe)", "starting_structure": "a calculated one from the Materials Project"}, "ground_state": {"method": "r²SCAN+U", "program": "dft", "energy_above_hull_meV_per_atom": 0, "magnetic_order": "ferrimagnetic"}, "notes_on_the_results": {"notes": ["The anisotropy is not settled, since the spins' response to spin–orbit coupling comes out unstable. An unstable response may be the method's fault, or the calculated collinear order may be no minimum."]}, "run_times": {"this_calculation": ["r²SCAN single point with force-theorem magnetic anisotropy, stopped by an error, 3 runs (32 atoms, 36 k-points, spin-polarised): 57 to 86 s each on 16 vCPUs (AMD EPYC), summing to 3.4 min."]}}